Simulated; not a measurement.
{"formula": "Cu2CdSiTeSe3", "space_group": "Cm", "property": "self-trapping of a carrier as a small polaron", "of": {"carrier": "hole"}, "method": {"name": "r²SCAN supercell at one k-point, searched from several distortions in PBEsol, with the carrier's self-interaction avoided by taking its energy from an orbital of the distorted, neutral cell and its forces from a run with a twentieth of it", "program": "VASP 6.6.1, with our DFT code for the permittivities", "known_error": "In 34 cases in oxides and halides, of which only three were free holes, it agreed with measurement on whether a carrier traps itself."}, "notes": ["A starting distortion around a single atom was calculated for Cu, Se and Te, and for no other element.", "Only a few of the crystal's bonds and sites were distorted, so a trap elsewhere isn't ruled out.", "The values leave out spin–orbit coupling.", "The remaining notes are on the crystal's structure and ground state.", "r²SCAN puts Cu's and Ag's filled d levels too high, so such a compound's gap is typically 0.6 to 1.1 eV too narrow, and can close."], "values": {"trapping_energy_eV": 0.0}, "structure": {"cell": {"a": 8.287, "b": 8.237, "c": 6.878, "beta": 126.03}, "sites": [["Cu", "4b", 0, 0.2373, 0], ["Cd", "2a", 0.4943, 0, 0.4776], ["Si", "2a", 0.9767, 0, 0.4798], ["Te", "2a", 0.3524, 0, 0.7599], ["Se", "2a", 0.8913, 0, 0.7448], ["Se", "4b", 0.3576, 0.2779, 0.2237]], "relaxed_in": "r²SCAN", "starting_structure": "a calculated one from the Open Quantum Materials Database"}, "ground_state": {"method": "r²SCAN", "program": "our DFT code", "energy_above_hull_meV_per_atom": 21, "magnetic_order": "none"}, "notes_on_the_results": {"notes": ["The supercell has 48 atoms, and its images lie 10.7 Å apart. In that cell, at one mean-value k-point, away from Γ, VASP relaxed seven starting distortions with PBEsol, in which none bound the hole, and then the likeliest of them with r²SCAN. In r²SCAN, at that k-point, the undistorted cell's highest filled orbital is 60% on Cu, 24% on Se and 15% on Te, counting only what lies within spheres about the atoms.", "No self-trapped hole was found. From the likeliest starting structure it spread too far to count as localised in both functionals, even when the forces that it exerts on the atoms were artificially increased. So the trapping energy is given as 0. A large polaron, wider than the cell, isn't ruled out."]}, "run_times": {"this_property": ["Our DFT code, r²SCAN single point (8 atoms, 60 k-points): 6 s on 4 vCPUs (AMD EPYC 9R45).", "Our DFT code, r²SCAN DFPT Γ-point phonons, permittivity and Born charges with their ground state (8 atoms, 200 k-points, further k-points of its own for the field's response): 3.0 min on 16 vCPUs (AMD EPYC)."]}}